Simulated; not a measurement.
{"formula": "ScCo4Cu", "space_group": "F-43m", "property": "band gap", "method": {"name": "HSE06, without phonons or spin–orbit coupling", "program": "dft", "known_error": "In our tests HSE06 closed several narrow gaps, of up to 0.3 eV, and an optical one of 0.75 eV. A zero can also be false where the real crystal has a lower symmetry."}, "notes": ["The remaining notes are on the crystal's structure and ground state.", "r²SCAN puts the magnetic metals Cr, Fe and Co too low in energy beside many of their compounds, so one that has been made can seem unstable, most of all where that element is among its competing phases.", "r²SCAN can give a metal moments that are too large, or that the real one lacks, and can choose the wrong order."], "values": {"band_gap_eV": 0.0}, "structure": {"cell": {"a": 6.726}, "sites": [["Sc", "4a", 0, 0, 0], ["Co", "16e", 0.625, 0.625, 0.625], ["Cu", "4c", 0.25, 0.25, 0.25]], "relaxed_in": "r²SCAN", "starting_structure": "a calculated one from the Alexandria database"}, "ground_state": {"method": "r²SCAN", "program": "dft", "energy_above_hull_meV_per_atom": 71, "band_gap_eV": 0.0, "magnetic_order": "ferromagnetic"}, "notes_on_the_results": {"notes": ["Neither spin has a gap at the Fermi level in HSE06."]}, "run_times": {"this_property": ["HSE06 single point with band energies (6 atoms, 6×6×6 k-mesh, bands at 6 k-points, spin-polarised): 47 s on 16 vCPUs (AMD EPYC).", "HSE06 single point (6 atoms, 6×6×6 k-mesh, spin-polarised): 25 s on 16 vCPUs (AMD EPYC).", "Together these used 19 vCPU-minutes."]}}